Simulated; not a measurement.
{"formula": "TeSeO4", "space_group": "Cc", "property": "thermal expansion", "method": {"name": "the quasi-harmonic approximation to first order (Grüneisen's relation), by finite displacements in r²SCAN", "program": "The DFT code for the forces and stresses, with our own scripts for the phonons and their sums", "known_error": "In our test of r²SCAN on 31 insulators without moments, mostly simple and all bonded in three dimensions, which left out unsettled results, the mean coefficient near 300 K was typically 9% from the measured one, and nine in ten were within 20%."}, "notes": ["Wavevectors q are in the reciprocal axes of the conventional cell.", "The values leave out spin–orbit coupling.", "The remaining notes are on the crystal's structure and ground state.", "The gap in r²SCAN is typically 20 to 30% too narrow, by our tests.", "With spin–orbit coupling a gap in r²SCAN is usually too narrow, so it needn't be nearer the real one than the gap without."], "caution": "Some of these results are doubtful; see the notes after them.", "structure": {"cell": {"a": 8.078, "b": 12.558, "c": 4.462, "beta": 123.4}, "sites": [["Te", "4a", 0, 0.1107, 0], ["Se", "4a", 0.0014, 0.3777, 0.2583], ["O", "4a", 0.1881, 0.3902, 0.1809], ["O", "4a", 0.3146, 0.1068, 0.3123], ["O", "4a", 0.498, 0.4528, 0.885], ["O", "4a", 0.4988, 0.2544, 0.8238]], "relaxed_in": "r²SCAN", "starting_structure": "a measured one from the Crystallography Open Database"}, "values": {"mean_linear_expansion_at_300_K_1e-6_per_K": null}, "ground_state": {"method": "r²SCAN", "program": "dft", "energy_above_hull_meV_per_atom": 0, "magnetic_order": "none"}, "notes_on_the_results": {"notes": ["The expansion isn't settled, since its modes vary too much over the zone: a set of wavevectors and a finer one give mean linear coefficients of 15.0 and 12.6 × 10⁻⁶/K, and differ by up to 82.9 in one direction. The numbers that follow may be far off, and aren't counted as results. The phonons are frozen waves at 3 special wavevectors, in supercells of up to 48 atoms, with the crystal pulled and pushed by up to 0.8%. As a check, a set that samples the zone more coarsely (2 special wavevectors, in supercells of up to 24 atoms) gives a mean coefficient of 15.0 × 10⁻⁶/K and a mean Grüneisen parameter of 0.63, both at 300 K. In one direction the two sets' coefficients differ by up to 82.9 × 10⁻⁶/K. Both sets were chosen from the lattice alone, since none of the learned potentials could guide the choice.", "At 300 K the mean linear coefficient is 12.6 × 10⁻⁶/K: 8.0 along a, 20.9 along b and 16.2 along c. The mean coefficient is 11.1 at 200 K, 13.3 at 400 K, 13.7 at 500 K and 14.1 at 700 K. By 1000 K its length in one direction has changed by over 1.7%, beyond which this first-order theory isn't trusted. At face value, and if the crystal stays solid, it gives 14.4 at 1000 K, 14.5 at 1300 K and an average of 13.9 from 300 to 1000 K, which isn't counted as a result. The modes and the stiffness are kept as at 0 K, so above 300 K a real crystal's coefficient usually rises further than these do. At 100 K these wavevectors give 7.9, which may be far off, since they stand poorly for the lowest modes.", "At 300 K the coefficient is the mean Grüneisen parameter, 0.53, times the heat capacity, 2.04 J/(K cm³), over three times the bulk modulus, 28.5 GPa by Reuss's bound, all at the volume that zero-point motion gives at 0 K. The first two multiply to the thermal pressure coefficient, by which the pressure rises at fixed volume: 1.07 MPa/K. The full quasi-harmonic approximation, which lets the crystal soften as it swells, gives 13.5 × 10⁻⁶/K, and in insulators tends to overshoot. Here the full approximation takes each frequency as a straight line in the strain. In our test on seven cubic crystals, a fifth to a third of its rise over the first-order value came from that simplification.", "The lowest third of the modes, at 97 cm⁻¹ on average and with 43% of their kinetic energy on O, have a Grüneisen parameter of 0.73, and add 7.3 × 10⁻⁶/K to the mean coefficient. For the middle third (280 cm⁻¹, 70% on O) those are 0.37 and 3.2, and for the highest (626 cm⁻¹, 86% on O) 0.39 and 2.0. In the coarser set of wavevectors the parameters differ from these by up to 0.16, and the frequencies by up to 10%. Modes with a negative Grüneisen parameter cancel under 1% of what the rest adds. In the coarser set that share is 9%.", "In so low a symmetry the expansion's principal directions needn't be the cell's axes. The three principal coefficients are 0.1, 16.7 and 20.9 × 10⁻⁶/K at 300 K. The lowest lies at 43° to a, 90° to b and 80° to c, and the highest at 90° to a, 0° to b and 90° to c. At that rate β changes by +0.64° for each 1000 K.", "Zero-point motion changes the static crystal's volume by +0.76%, and warming to 300 K by a further +0.78%, which makes 15.99 Å³ per atom. That takes the bulk modulus from the static crystal's 29.5 GPa to 27.1. The heat capacity at 300 K is 19.5 J/(K·mol of atoms) at constant volume, and 19.6 at constant pressure.", "The calculated modes' frequencies follow, in cm⁻¹ at the volume of 0 K, with each one's Grüneisen parameter under an even pressure in brackets. At q = (1/2, 1/2, −1/4), which stands for 50.0% of the zone: 43 (1.84), 55 (0.95), 66 (0.72), 70 (1.03), 81 (0.27), 96 (0.49), 100 (1.01), 116 (0.73), 121 (0.82), 133 (0.36), 139 (0.41), 149 (0.32), 181 (0.35), 208 (0.64), 213 (0.60), 234 (0.12), 247 (0.45), 278 (0.33), 293 (0.29), 302 (0.34), 313 (0.33), 347 (0.12), 366 (0.50), 384 (0.28), 436 (0.85), 442 (0.72), 466 (0.32), 478 (0.53), 592 (0.13), 606 (0.21), 643 (0.40), 693 (0.35), 739 (0.14), 786 (0.09), 811 (0.16), 824 (0.17). At q = (0, 0, 1/4), which stands for 25.0% of the zone: 42 (1.95), 46 (0.96), 62 (0.51), 71 (0.71), 76 (0.36), 86 (0.27), 112 (1.54), 113 (0.44), 133 (0.31), 133 (0.64), 138 (0.99), 155 (−0.23), 179 (0.61), 199 (0.83), 225 (0.46), 229 (0.30), 242 (0.21), 293 (0.24), 294 (0.21), 299 (0.37), 319 (0.35), 347 (0.10), 367 (0.27), 376 (0.52), 435 (0.83), 437 (0.94), 469 (0.38), 473 (0.39), 590 (0.14), 604 (0.11), 661 (0.56), 690 (0.24), 732 (0.20), 788 (0.05), 808 (0.20), 823 (0.17). At q = (0, 1, 1/4), which stands for 25.0% of the zone: 54 (1.07), 61 (−0.03), 67 (1.83), 67 (0.76), 87 (0.99), 99 (0.80), 100 (0.96), 115 (−0.26), 115 (0.95), 128 (0.73), 136 (0.43), 146 (0.36), 194 (0.25), 198 (0.64), 219 (0.49), 226 (0.60), 258 (0.17), 266 (0.55), 295 (0.41), 307 (0.13), 310 (0.36), 349 (0.11), 366 (0.22), 376 (0.52), 441 (0.85), 453 (0.63), 463 (0.31), 475 (0.56), 599 (0.19), 601 (0.25), 632 (0.26), 693 (0.31), 743 (0.21), 782 (0.07), 819 (0.15), 822 (0.20).", "In DFT the crystal has no imaginary mode at the wavevectors that were calculated for these numbers, at the volume that it has at rest. But in the learned potentials PET-OMAD, PET-MAD and PET-OMat, which relax the structure in place of DFT, the crystal has imaginary modes of 23i, 27i and 25i cm⁻¹ at rest or under a slight strain. None of the distortions that DFT tried, which a separate search in learned potentials chose and which were frozen in with nothing relaxed, lowers its energy by as much as 0.3 meV per atom. If it has a very soft mode after all, so few wavevectors miss what that adds. Left out are defects, melting and other changes of phase, and any anharmonicity beyond the modes' shift with strain.", "In its harmonic spectrum, by frozen waves, a mode at Γ or on the zone's boundary is too soft, beside the calculation's noise, to be sure of its frequency or that it's real.", "The remaining notes are on the crystal's structure and ground state.", "The crystal's structure is within 0.1 Å of space group Ima2.", "The crystal's relaxation began in space group P1 with 12 atoms in the primitive cell, and ended within 0.03 Å of the higher symmetry of space group Cc."]}, "run_times": {"this_property": ["The learned potential PET-OMAD, relaxation, and quasi-harmonic phonons in supercells (12-atom unit cell): 2.1 min on 4 vCPUs (AMD EPYC).", "The learned potential PET-MAD, relaxation, and quasi-harmonic phonons in supercells (12-atom unit cell): 3.1 min on 4 vCPUs (AMD EPYC).", "The learned potential PET-OMat, relaxation, and quasi-harmonic phonons in supercells (12-atom unit cell): 2.2 min on 4 vCPUs (AMD EPYC).", "The learned potential PET-MAD, search for soft phonons and shears in small supercells, with nothing relaxed (12-atom unit cell, 6 irreducible q-points): 44 s on 4 vCPUs (AMD EPYC).", "The learned potential PET-OMat, search for soft phonons and shears in small supercells, with nothing relaxed (12-atom unit cell, 6 irreducible q-points): 36 s on 4 vCPUs (AMD EPYC).", "r²SCAN single point, 1015 runs: from 9 s (12 atoms, 210 k-points) to 35 s (48 atoms, 24 k-points) on 16 vCPUs (AMD EPYC), summing to 5.4 h.", "r²SCAN single point, 64 runs (12 atoms, 120 k-points): 13 to 23 s each on 4 vCPUs (AMD EPYC), summing to 20 min.", "Together these used 88 vCPU-hours."]}}